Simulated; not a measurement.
{"step": "MoCp(CO)2(NO)* → MoCp(CO)2* + NO*", "covered_by": "(Cp)*, 3 in the cell, or 1.7 a nm²", "abbreviations": {"Cp": "cyclopentadienyl, C5H5"}, "face": "Mo(110)", "about": "Part of a network of reactions for the thermal atomic layer deposition of Mo on itself. The slab was cut from the crystal at rev-vdW-DF2's lattice (a = 3.149 Å), and is 6.7 Å thick, with its lowest 50% of atoms held. In rev-vdW-DF2's tests of this slab with Cl, CO and an adatom, a finer k-mesh than the energies' moved an energy of adsorption by up to 0.03 eV (1.5%), a wider cell (where the site was the same) by 0.02 eV (0.8%), and more held layers by 0.02 eV (0.9%), where the percentages are of those energies' mean size. ", "method": "Plane-wave PAW DFT in our DFT code. rev-vdW-DF2 made the structures and vibrations, from starts that learned potentials proposed, and r²SCAN+rVV10, optB88-vdW and RPBE are single points on those structures. optB88-vdW is close kin to rev-vdW-DF2, so their agreement shows little. RPBE has no dispersion, so it binds large fragments too weakly, to the slab and to each other. A star marks what is adsorbed. Energies are electronic, with no zero-point energy unless they say so. PET-MAD ran with D3 dispersion. The slab is Mo100, with its lowest 50 atoms held, in a cell of 1.75 nm² by 25 Å, with a dipole correction. Its k-mesh is 2×2 shifted for structures and 3×3 for energies, which are extrapolated from a Gaussian smearing of 0.2 eV. Each energy had a search for lower electronic states. rev-vdW-DF2's also tested for a magnet, and the other methods have spin only where it found one. In a bond or a structure the slab's atoms are marked (s) and the layer's (l), and z is from the slab's highest atom under the layer alone. Atoms count as bonded within 1.22 times the sum of their covalent radii plus 0.1 Å, and hollows of different stacking aren't told apart. Wavenumbers are with the slab held still, so by the reduced mass the stretch of a bond to one of its atoms is too low, by up to about half where that atom is much the lighter. The layer is held still too, so the stretch of a heavy atom's bond to one of its light atoms can be several times too low. The layer's copies are spectators, and whatever the equation names is added to them. Every structure has that same count, which stay whole on the slab but are arranged anew, and its energy is taken against the layer alone, as its own search arranged it, which needn't be the lowest way. What is added can squeeze the spectators into the rest of a small cell, which can cost more than on a wide face at this coverage. Only a metal atom that is added, bare or in a complex, may bond to spectators, and not if one of its ligands is their like. Any other bond to one counts as another species, and so as another step. Whether such a layer would form, or last at a process's temperature, isn't tested here. Each reactant and product is at its lowest found, in a cell of its own with the whole layer. But MoCp(CO)2(NO)* was sought by landing the free molecule, so a lower form may lie behind a barrier. A path may pass through such a form, and the values still count from the given one.", "the_layer_alone_in_rev-vdW-DF2": {"copies_by_their_bonds": {"C to 1 Mo; C to 2 Mo (×4)": 3}}, "search": "The learned potential PET-MAD began 18 scans and 40 guesses with the bonds half made, tried tops in 64 further arrangements of the spectators, and refined the lowest. DFT tried 2 of its lowest paths, and a lower one may exist. Moves between sites, of the spectators too, are taken to be faster than the step.", "known_errors": ["Against 15 barriers of small molecules on Ru, Rh, Ir and NiAl, derived from measurements (three are those of functionals that match molecular beams, one of them RPBE), the mean absolute error was 0.41 eV (46% of the mean size) in rev-vdW-DF2, 0.50 (55%) in r²SCAN+rVV10, 0.35 (39%) in optB88-vdW and 0.16 (18%) in RPBE. On average rev-vdW-DF2 put the 7 from the gas 0.56 eV (77%) too low, the 5 splittings on the surface 0.29 eV (31%) too low and the 3 recombinations 0.28 eV (22%) too high. In rev-vdW-DF2, 29 differences between them of over 0.2 eV (0.87 on average) were 58% off, and 86% had the right sign. So rev-vdW-DF2 missed our pass mark (0.2 eV and 25%, with differences under 50% off and 85% right in sign). RPBE met it. Trends between faces are barely tested. No measured case had a halogen, a precursor or a large ligand, or was on Mo or a silicide.", "In all 26 whole reactions that were checked against tabulated enthalpies (of metal halides, carbonyls and RuO₄), all four methods put the way from the gaseous precursor to the film too far uphill, by a mean 1.6 to 1.9 eV a molecule (47% to 57% of the mean size). Their spread doesn't show this error, and how it's shared among the steps is unknown.", "That check is of clean faces. Among spectators only two values were checked, water's binding among O on Ru and CO's barrier to burning among O on Rh (with 0.44 of a layer, against the measured 0.5), and the mean absolute error was 0.18 eV (20% of the mean size) in rev-vdW-DF2, 0.33 (37%) in r²SCAN+rVV10, 0.18 (21%) in optB88-vdW and 0.27 (30%) in RPBE. These are too few for a pass.", "A lower arrangement may exist. A fragment that is no step's reactant has seldom had such a start.", "Of 161 random states and tops on covered faces, a search twice as long from another seed found one lower by over 0.1 eV for 29 (18%), by 1.12 eV at most, and only a higher one for 25. It found one for 1 of the 2 that had none.", "In 14 random cases with no spin in the narrower cells, VASP's r²SCAN+rVV10 gave the saddles' heights over their two ends within 0.008 eV of this program's on average (1.0% of their mean size), and 0.04 eV at worst."], "outcome": "The top is a saddle that was converged on DFT's forces, with a negative curvature along its mode. DFT relaxations from its two sides gave the structures before and after it. Those could stop at 0.05 eV/Å, so either may be a shelf and no true minimum.", "top_above_the_reactants_eV": {"covered": {"rev-vdW-DF2": 0.67, "r²SCAN+rVV10": 0.62, "optB88-vdW": 0.73, "RPBE": 0.71, "range": "0.11 eV, 16% of their mean size (0.11 eV without RPBE)"}}, "top_above_the_free_molecule_eV": {"covered": {"rev-vdW-DF2": -5.63, "r²SCAN+rVV10": -6.34, "optB88-vdW": -5.44, "RPBE": -2.57, "range": "3.77 eV, 75% of their mean size (0.90 eV without RPBE)", "signs": "agree"}, "clean": {"rev-vdW-DF2": -5.62, "r²SCAN+rVV10": -6.26, "optB88-vdW": -5.43, "RPBE": -2.95}}, "rise_of_the_top_from_the_clean_face_eV": {"rev-vdW-DF2": -0.01, "r²SCAN+rVV10": -0.07, "optB88-vdW": -0.02, "RPBE": 0.39, "range": "0.46 eV, 376% of their mean size (0.06 eV without RPBE)", "signs": "differ, but only by RPBE's"}, "entrance": "PET-MAD pressed the molecule through the layer onto the slab and lifted it off in several ways, and DFT relaxed only the highest point of the lowest one or two, with the height of its centre held and springs that keep its bonds from stretching far, which can raise it. A point whose layer then moved by over 0.8 Å is passed over, so the easiest way in may be lower. It lay 4.5 Å from the slab, and at -0.31 eV against the free molecule in rev-vdW-DF2. So no clear barrier over the gas was seen, but the potential may hide one further in.", "rates": {"about": "By transition-state theory, at kT/h over the highest in free energy of the top and the two sides, with no tunnelling, diffusion or count of equivalent paths. Where two fragments meet, a constant is per site, and is to be multiplied by both coverages. The adsorbate's atoms vibrate harmonically on a rigid slab, with imaginary modes and those under 50 cm⁻¹ raised to that, which understates the entropy of what is loosely bound. They leave out the layer's own vibrations and the entropy of its arrangements. The products apart have no energy here, so no rise to them is counted.", "°C": [200, 300, 400], "forward": {"rev-vdW-DF2_zero_point_change_to_the_top_eV": -0.02, "rev-vdW-DF2_prefactor_over_the_top_at_300_°C_per_s": "6.4e+12", "log10_rate_constant_per_s": {"rev-vdW-DF2": [5.9, 7.2, 8.0], "r²SCAN+rVV10": [6.4, 7.5, 8.3], "optB88-vdW": [5.2, 6.6, 7.5], "RPBE": [5.5, 6.8, 7.7], "range": [1.2, 0.9, 0.8], "range_without_RPBE": [1.2, 0.9, 0.8]}}, "from_the_gas": {"about": "Of an ideal gas that is trapped at every collision, and then either leaves or takes this step, on 15 sites a nm². It assumes a free way to where the path begins, which may be a ready hole in the layer, so the real chance may be orders of magnitude lower.", "collisions_per_site_and_s_at_10_Pa": [5100.0, 4700.0, 4300.0], "log10_chance_per_collision_if_the_way_in_is_free": {"rev-vdW-DF2": [0.0, 0.0, 0.0], "r²SCAN+rVV10": [0.0, 0.0, 0.0], "optB88-vdW": [0.0, 0.0, 0.0], "RPBE": [0.0, 0.0, 0.0], "range": [0.0, 0.0, 0.0], "range_without_RPBE": [0.0, 0.0, 0.0]}}}, "in_rev-vdW-DF2": {"apart": {"MoCp(CO)2(NO)*": "Mo to 3 Mo; C to 3 Mo (×2); O to 2 Mo (×2); O to 1 Mo; N to 3 Mo"}, "along_the_path": {"before": {"eV_against_the_top_on_the_structures_mesh": -0.24, "parting_Mo1–O17_Å": 2.28, "bonded": "Mo to 3 Mo; C to 3 Mo (×2); O to 1 Mo (×2); O to 2 Mo; N to 3 Mo"}, "top": {"eV_against_the_top_on_the_structures_mesh": 0.0, "parting_Mo1–O17_Å": 2.77, "bonded": "Mo to 3 Mo; C to 3 Mo (×2); O to 2 Mo (×2); N to 3 Mo; O to 1 Mo"}, "after": {"eV_against_the_top_on_the_structures_mesh": -0.54, "parting_Mo1–O17_Å": 3.78, "bonded": "Mo to 3 Mo; C to 3 Mo (×2); O to 2 Mo (×3); N to 3 Mo"}}, "at_the_top": {"bonds_to_the_slab_Å": {"Mo1–Mo(s)": [2.75, 2.78, 2.84], "C12–Mo(s)": [2.19, 2.25, 2.28], "O13–Mo(s)": [2.13, 2.51], "C14–Mo(s)": [2.17, 2.22, 2.26], "O15–Mo(s)": [2.16, 2.35], "N16–Mo(s)": [2.01, 2.04, 2.19], "O17–Mo(s)": [2.09]}, "own_bonds_Å": {"Mo1–C2": 2.37, "Mo1–C4": 2.37, "C2–C4": 1.42, "Mo1–C6": 2.35, "C4–C6": 1.43, "Mo1–C8": 2.37, "C6–C8": 1.43, "Mo1–C10": 2.37, "C2–C10": 1.43, "C8–C10": 1.42, "Mo1–C12": 2.02, "C12–O13": 1.35, "Mo1–C14": 2.06, "C14–O15": 1.36, "N16–O17": 1.41}, "bader_charge_e": -3.16, "bader_charges_e": {"Mo1": 1.14, "C2": -0.13, "C4": -0.1, "C6": -0.12, "C8": -0.1, "C10": -0.12, "C12": -0.22, "O13": -1.09, "C14": -0.26, "O15": -1.09, "N16": -0.73, "O17": -0.68}, "work_function_eV": {"the_layer_alone": 3.71, "with_it": 3.65}, "wavenumbers_cm-1": "130i 53 63 74 136 140 144 161 216 260 299 300 317 321 340 353 359 407 439 445 470 506 513 573 583 587 781 809 810 819 821 852 889 901 993 1003 1043 1044 1053 1096 1111 1244 1343 1351 1410 1421 3135 3137 3149 3151 3160", "to_the_nearest_spectators_Å": ["O15–H(l) 2.27", "O13–H(l) 2.38", "N16–H(l) 3.84"], "structure_Å": "Mo1 0.00 0.00 2.12; C2 1.12 0.02 4.21; H3 2.19 -0.12 4.25; C4 0.43 1.25 4.08; H5 0.88 2.24 3.99; C6 -0.97 0.97 4.02; H7 -1.76 1.71 3.88; C8 -1.15 -0.44 4.14; H9 -2.10 -0.96 4.11; C10 0.14 -1.03 4.25; H11 0.35 -2.09 4.31; C12 -0.06 1.86 1.34; O13 -0.45 3.09 1.72; C14 -1.84 -0.48 1.33; O15 -3.16 -0.42 1.69; N16 0.79 -2.73 1.19; O17 1.77 -2.12 2.00; Mo(s) -1.33 0.97 -0.20; Mo(s) -0.53 -1.70 0.03; Mo(s) 1.48 0.91 -0.05; Mo(s) 0.54 3.46 -0.13; Mo(s) -2.20 3.53 -0.03; Mo(s) -3.15 -1.66 -0.09; Mo(s) -4.03 0.93 -0.02; Mo(s) 0.58 -4.26 -0.09; Mo(s) 2.30 -1.63 0.04; H(l) -5.30 -0.75 2.39; H(l) -0.95 5.23 2.62; H(l) -2.14 -4.91 2.35"}}, "doubts": ["Some of these results are doubtful; see the notes after them."], "notes_on_the_results": {"doubts": ["In rev-vdW-DF2 1 of 4 starts of MoCp(CO)2(NO)* didn't stay as they were. The lowest of those became MoCpN(CO)2* + O*, 3.70 eV below the given state, which may be short-lived.", "On PET-MAD 10 of 56 starts of MoCp(CO)2(NO)* broke up, so it may split where it reaches the slab, as most of those starts put it in a ready hole in the layer. Its state is only the lowest that stayed whole."]}, "run_times": ["a search for a fragment's layers with the learned potential PET-MAD (190 atoms): 2,971 s on 16 vCPUs (AMD EPYC).", "anneals by molecular dynamics, and relaxations with a learned potential, and not DFT (130 atoms): 124 s on one shared H100.", "relaxations with a learned potential, and not DFT (130 atoms): 2 s on one shared H100.", "rev-vdW-DF2 relaxation of a slab in our DFT code, 4 runs (130 atoms): 155 to 189 s each on 16 vCPUs (AMD EPYC).", "rev-vdW-DF2 single point on a slab in our DFT code, with a search for lower electronic states, 2 runs (130 atoms): 88 to 773 s each on 16 vCPUs (AMD EPYC).", "a search for a fragment's poses with the learned potential PET-MAD (117 atoms): 1,291 s on 16 vCPUs (AMD EPYC).", "a search for a step's saddles with the learned potential PET-MAD, 2 runs (117 to 147 atoms): 3,709 to 5,259 s each on 16 vCPUs (AMD EPYC, Intel Xeon).", "a search for a fragment's poses among spectators with the learned potential PET-MAD (147 atoms): 2,170 s on 16 vCPUs (AMD EPYC).", "rev-vdW-DF2 search for a saddle and its ends in our DFT code, with the learned potential PET-MAD choosing the steps (147 atoms): 2,859 s on 16 vCPUs (AMD EPYC).", "r²SCAN+rVV10 single point on a slab in our DFT code, with a search for lower electronic states, 2 runs (130 to 147 atoms): 260 to 433 s each on 16 vCPUs (AMD EPYC).", "optB88-vdW single point on a slab in our DFT code, with a search for lower electronic states, 2 runs (130 to 147 atoms): 120 to 446 s each on 16 vCPUs (AMD EPYC, Intel Xeon).", "RPBE single point on a slab in our DFT code, with a search for lower electronic states, 2 runs (130 to 147 atoms): 71 to 98 s each on 16 vCPUs (AMD EPYC).", "a run of our DFT code that needed more memory (147 atoms): 291 s on 16 vCPUs (AMD EPYC).", "rev-vdW-DF2 single point on a slab in our DFT code, with a search for lower electronic states (147 atoms): 364 s on 32 vCPUs (AMD EPYC).", "rev-vdW-DF2 force constants of an adsorbate by finite differences in our DFT code, 3 runs (147 atoms): 1,414 to 3,107 s each on 16 vCPUs (AMD EPYC, Intel Xeon)."]}